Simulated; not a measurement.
{"formula": "Ba2ScAsO6", "space_group": "Fm-3m", "property": "Bader charges", "method": {"name": "r²SCAN, with Bader's analysis of the density", "program": "our DFT code", "known_error": "In our tests on over 100 crystals, our DFT code's and VASP's mean charges of an element differed by 0.01 e in the median, and by about 0.3 e at most, in perchlorates, where our DFT code's match a calculation with all the electrons."}, "notes": ["A Bader charge is not an oxidation state: in a salt it's usually smaller, and in an alloy it also counts how the atoms share the space.", "Our own script averages the atoms' charges, and gives any maximum of the density on a bond between two like atoms of a non-metal or metalloid to those atoms.", "The remaining notes are on the crystal's structure and ground state.", "The gap in r²SCAN is typically 20 to 30% too narrow, by our tests."], "values": {"mean_charges_e": {"Ba": 1.57, "Sc": 2.09, "As": 2.8, "O": -1.34}, "mean_basin_volumes_Å3": {"Ba": 20.4, "Sc": 8.4, "As": 6.1, "O": 12.2}}, "structure": {"cell": {"a": 8.005}, "sites": [["Ba", "8c", 0.25, 0.25, 0.25], ["Sc", "4a", 0, 0, 0], ["As", "4b", 0.5, 0.5, 0.5], ["O", "24e", 0.2661, 0, 0]], "relaxed_in": "r²SCAN", "starting_structure": "a calculated one from the Open Quantum Materials Database"}, "ground_state": {"method": "r²SCAN", "program": "our DFT code", "energy_above_hull_meV_per_atom": 78, "magnetic_order": "none"}, "run_times": {"this_property": ["Our DFT code, r²SCAN single point with Bader charges (10 atoms, 7×7×7 k-mesh): 9 s on 4 vCPUs (AMD EPYC)."]}}